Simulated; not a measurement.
{"material": "amorphous SiO₂/largely crystalline HfO₂ with an oxide layer of Ga", "family": "dipole layers between amorphous silica and largely crystalline hafnia", "design": {"dopant": "Ga", "codopant": null, "share": 50}, "added_cations_1e14_per_cm2": {"Ga": 7.26}, "method": "Learned potentials made this structure. NEP89 quenched the two films, and PET-MAD relaxed them, and then, with every mass set to 25 u, melted the middle of the stack at 5000 K, held it at 3200 K for 4.5 ps, cooled it to 1400 K in 9 ps and then to 100 K, and relaxed it. r²SCAN at 500 eV (PAW, Γ point, dipole correction) then relaxed it for up to 12 steps, towards 0.12 eV/Å. Atoms tagged 0 stayed where the potentials put them, and those tagged 2 moved as one body. The undoped stacks' and crystalline oxides' values were calculated beforehand in the DFT code, with the same PAW files. A threshold shift is the vacuum step of a blank, which is the same stack with a layer of HfO₂, less this stack's.", "check_against_measurements": "This method missed its check: for six elements, differences between mean shifts were 0.32 V off, where 0.25 was allowed and predicting no change gives 0.44. That supports a large change's direction, and not its size. The other quantities are unchecked. No measured shift was compared for Ga.", "limits": "There is no silicon channel, gate metal or fixed charge, and the layer was put at the interface by hand. The potentials have no explicit long-range electrostatics. PET-MAD's energies favour large dipoles more than r²SCAN's do, so it probably exaggerates differences between layers. The slab's free faces can set its gap. The melt's height is fixed by an assumed volume for each oxide, which the added thickness mostly repeats.", "note": "This is one small glass. Its step scatters from glass to glass by 0.6 to 1.2 V, depending on the layer, so only the mean of many is a prediction. A state's shares are as the DFT code divides it among the atoms, and another division would give other shares.", "zero_of_the_shifts": "The blank only adds HfO₂ to HfO₂, which should shift nothing, yet its vacuum step lies 0.26 ± 0.05 V from that of the stack with no layer, for an unknown cause. So the zero of these shifts is unsure by about that much, and those from the blank were mostly more negative than the measured ones.", "threshold_shift_of_all_cells_V": {"mean": 0.137, "standard_error": 0.067, "cells": 128, "mean_from_the_stack_with_no_layer": 0.402}, "r2SCAN": {"vacuum_step_hafnia_less_silica_eV": -0.739, "slab_gap_eV": 3.457, "highest_filled_state_shares": {"Si": 0.0, "O": 0.96, "Hf": 0.04, "Ga": 0.0}, "lowest_empty_state_shares": {"Si": 0.01, "O": 0.56, "Hf": 0.1, "Ga": 0.32}, "threshold_shift_V": -1.282, "largest_force_left_eV_per_angstrom": 0.084, "dopants": {"Ga": {"effective_coordination_number": 3.99, "oxygen_bond_angstrom": 1.87, "share_of_its_oxygens_on_Si": 0.15, "share_of_its_oxygens_on_Hf": 0.81}}, "Si_O_Si_bridges": 44, "oxygens_on_one_Si": 8, "O_O_bonds": 0}, "structure_from_the_learned_potentials": {"cell_angstrom": [10.5, 10.5, 29.0], "elements": "Si O O Si O O Si O O O O O O O O O O O Si Si O Si O O O O Si Si O O Si O O Si Si O Si O Si Si O O O O Si Si O O O O O O O Si Si O O O Si Si Si O O Si O O O Si O O O Si O Hf Hf O Hf O O O Hf O O Hf O O O O O O Hf Hf Hf O O O O Hf O Hf Hf O O Hf Hf O O Hf O Hf Hf O Hf O Hf O Hf O O O O O Hf O O Hf O O O Hf O O O O O O O O O O O Hf O Hf O O O Ga O O O O Ga O Ga Ga O Ga O Ga Ga O O Ga", "tags": "11011001011100100110111101100100010001010000011110010010001101101000101011122212211221222112121122221112122112222112111122112212112121122122111211111111111111111111", "positions_angstrom": [[4.12, 9.842, 11.718], [3.582, 6.799, 9.918], [6.627, 9.704, 5.622], [1.4, 0.568, 11.477], [5.329, 5.975, 11.67], [6.718, 4.893, 7.816], [4.509, 2.993, 8.529], [5.877, 2.95, 9.37], [7.6, 8.615, 7.914], [0.249, 0.69, 12.58], [4.018, 1.633, 14.781], [6.915, 9.817, 10.309], [5.556, 5.339, 5.479], [1.045, 4.351, 6.14], [4.012, 9.864, 10.112], [8.348, 3.036, 8.479], [1.243, 9.675, 5.753], [7.448, 4.667, 10.502], [1.134, 6.051, 11.36], [0.204, 8.68, 6.529], [2.771, 0.099, 12.343], [6.949, 0.235, 11.681], [8.187, 3.6, 13.331], [0.84, 7.278, 10.325], [4.457, 6.346, 7.598], [9.855, 3.02, 10.718], [3.92, 6.802, 11.503], [7.862, 9.688, 6.699], [9.864, 2.401, 6.442], [1.336, 4.671, 10.55], [4.021, 10.445, 8.639], [7.293, 3.114, 6.031], [2.915, 6.08, 5.506], [0.81, 3.199, 10.113], [3.371, 5.82, 8.661], [4.822, 3.277, 6.95], [7.117, 3.914, 9.06], [1.015, 9.895, 10.436], [1.555, 5.878, 6.395], [6.862, 6.131, 11.16], [3.652, 4.265, 9.078], [3.831, 10.454, 5.518], [1.917, 5.953, 7.976], [3.85, 1.557, 8.728], [6.113, 4.17, 6.477], [8.11, 4.352, 14.736], [6.937, 7.196, 9.96], [9.629, 8.101, 13.662], [5.41, 0.115, 12.255], [1.891, 1.73, 6.371], [5.171, 9.845, 7.657], [8.938, 3.469, 15.827], [8.015, 0.734, 7.187], [0.844, 2.901, 6.876], [9.212, 6.619, 13.253], [9.223, 9.119, 6.021], [2.683, 10.059, 7.803], [0.941, 3.118, 8.489], [0.237, 8.66, 9.731], [7.648, 8.6, 9.545], [2.395, 0.167, 6.316], [2.534, 6.281, 12.172], [10.409, 5.906, 12.403], [8.362, 2.306, 7.008], [3.178, 10.234, 16.311], [4.749, 7.971, 5.599], [0.517, 7.113, 6.138], [4.431, 6.442, 5.984], [9.167, 8.63, 10.113], [0.293, 8.938, 8.136], [1.717, 1.978, 10.752], [5.069, 9.499, 6.058], [5.648, 7.396, 15.141], [6.376, 1.95, 19.266], [1.584, 8.705, 16.562], [3.742, 9.052, 21.702], [4.859, 7.304, 21.991], [6.224, 0.301, 23.463], [2.289, 8.621, 18.584], [3.74, 5.557, 21.702], [4.857, 0.302, 21.988], [10.378, 9.364, 17.58], [10.141, 3.601, 19.731], [7.522, 9.046, 23.091], [3.742, 2.055, 21.7], [10.199, 7.555, 19.716], [8.992, 5.55, 21.702], [6.268, 2.047, 21.504], [8.666, 0.296, 23.513], [1.539, 2.271, 14.836], [9.678, 10.074, 13.782], [2.274, 9.051, 23.095], [3.76, 3.754, 18.337], [3.418, 3.804, 23.514], [1.153, 9.686, 14.802], [0.068, 0.225, 19.902], [8.666, 3.795, 23.512], [4.856, 3.805, 21.988], [8.671, 7.298, 23.519], [7.519, 2.046, 23.089], [3.744, 7.206, 18.362], [9.406, 0.772, 15.366], [6.383, 0.045, 16.155], [2.271, 2.053, 23.09], [4.964, 5.61, 15.53], [0.975, 3.803, 23.464], [8.993, 9.046, 21.702], [6.269, 9.104, 19.444], [2.63, 5.499, 18.65], [10.11, 7.298, 21.994], [10.106, 3.798, 21.989], [1.022, 9.041, 21.511], [7.522, 5.547, 23.091], [0.518, 4.024, 17.087], [8.59, 0.257, 17.191], [3.423, 7.305, 23.521], [0.768, 2.023, 19.381], [5.208, 8.595, 17.769], [7.524, 7.459, 19.307], [5.179, 0.319, 19.87], [6.27, 9.044, 21.507], [6.23, 7.298, 23.465], [6.606, 5.616, 19.334], [8.344, 5.59, 17.867], [6.225, 3.801, 23.463], [2.271, 5.553, 23.094], [5.221, 5.611, 17.754], [1.018, 2.046, 21.506], [5.055, 3.791, 19.843], [8.98, 3.682, 18.014], [6.269, 5.548, 21.506], [7.72, 2.07, 17.706], [1.019, 5.547, 21.509], [5.014, 2.176, 17.676], [2.56, 2.33, 18.82], [3.417, 0.304, 23.513], [8.991, 2.046, 21.699], [0.427, 6.937, 16.847], [0.98, 7.298, 23.47], [0.976, 0.303, 23.464], [7.479, 3.79, 19.458], [9.212, 7.433, 17.965], [8.037, 8.696, 16.822], [10.107, 0.297, 21.989], [7.279, 1.735, 11.265], [4.01, 4.704, 14.036], [3.227, 4.287, 16.403], [2.428, 0.544, 14.738], [6.623, 4.587, 15.315], [8.902, 5.779, 14.598], [2.958, 7.053, 16.432], [7.615, 0.01, 19.036], [0.767, 9.046, 19.572], [4.154, 8.284, 12.116], [1.62, 5.484, 17.015], [6.253, 8.697, 16.194], [7.965, 10.214, 12.815], [0.034, 2.483, 15.894], [5.028, 7.219, 19.921], [4.746, 0.86, 16.369], [3.182, 3.304, 14.785], [10.2, 1.699, 17.627], [7.855, 6.528, 12.341], [8.383, 3.053, 11.679]]}, "structure_after_r2SCAN": {"cell_angstrom": [10.5, 10.5, 29.0], "elements": "Si O O Si O O Si O O O O O O O O O O O Si Si O Si O O O O Si Si O O Si O O Si Si O Si O Si Si O O O O Si Si O O O O O O O Si Si O O O Si Si Si O O Si O O O Si O O O Si O Hf Hf O Hf O O O Hf O O Hf O O O O O O Hf Hf Hf O O O O Hf O Hf Hf O O Hf Hf O O Hf O Hf Hf O Hf O Hf O Hf O O O O O Hf O O Hf O O O Hf O O O O O O O O O O O Hf O Hf O O O Ga O O O O Ga O Ga Ga O Ga O Ga Ga O O Ga", "tags": "11011001011100100110111101100100010001010000011110010010001101101000101011122212211221222112121122221112122112222112111122112212112121122122111211111111111111111111", "positions_angstrom": [[4.144, 9.827, 11.701], [3.587, 6.79, 9.921], [6.627, 9.704, 5.622], [1.419, 0.544, 11.462], [5.336, 5.951, 11.661], [6.718, 4.893, 7.816], [4.509, 2.993, 8.529], [5.877, 2.952, 9.366], [7.6, 8.615, 7.914], [0.26, 0.634, 12.558], [4.029, 1.452, 14.776], [6.91, 9.795, 10.276], [5.556, 5.339, 5.479], [1.045, 4.351, 6.14], [4.027, 9.84, 10.097], [8.348, 3.036, 8.479], [1.243, 9.675, 5.753], [7.454, 4.652, 10.497], [1.14, 6.032, 11.376], [0.204, 8.68, 6.529], [2.789, 0.069, 12.306], [6.97, 0.199, 11.65], [8.132, 3.549, 13.3], [0.835, 7.262, 10.343], [4.457, 6.346, 7.598], [9.869, 3.025, 10.711], [3.934, 6.788, 11.504], [7.862, 9.688, 6.699], [9.864, 2.401, 6.442], [1.361, 4.66, 10.555], [4.021, 10.445, 8.639], [7.293, 3.114, 6.031], [2.915, 6.08, 5.506], [0.826, 3.192, 10.113], [3.371, 5.82, 8.661], [4.822, 3.277, 6.95], [7.117, 3.914, 9.06], [1.033, 9.88, 10.411], [1.555, 5.878, 6.395], [6.876, 6.101, 11.169], [3.652, 4.265, 9.078], [3.831, 10.454, 5.518], [1.917, 5.953, 7.976], [3.85, 1.557, 8.728], [6.113, 4.17, 6.477], [8.093, 4.228, 14.742], [6.963, 7.173, 9.974], [9.601, 8.001, 13.71], [5.435, 0.102, 12.235], [1.891, 1.73, 6.371], [5.171, 9.845, 7.657], [8.921, 3.281, 15.779], [8.015, 0.734, 7.187], [0.844, 2.901, 6.876], [9.208, 6.517, 13.287], [9.223, 9.119, 6.021], [2.683, 10.059, 7.803], [0.941, 3.118, 8.489], [0.243, 8.643, 9.73], [7.656, 8.576, 9.541], [2.395, 0.167, 6.316], [2.543, 6.287, 12.18], [10.428, 5.854, 12.427], [8.362, 2.306, 7.008], [3.189, 10.046, 16.309], [4.749, 7.971, 5.599], [0.517, 7.113, 6.138], [4.431, 6.442, 5.984], [9.174, 8.617, 10.107], [0.293, 8.938, 8.136], [1.725, 1.963, 10.744], [5.069, 9.499, 6.058], [5.674, 7.224, 15.055], [6.398, 1.714, 19.223], [1.609, 8.483, 16.501], [3.79, 8.776, 21.65], [4.908, 7.027, 21.938], [6.272, 0.024, 23.411], [2.321, 8.391, 18.522], [3.789, 5.281, 21.65], [4.905, 0.026, 21.936], [10.411, 9.125, 17.504], [10.173, 3.322, 19.69], [7.571, 8.77, 23.039], [3.79, 1.778, 21.648], [10.247, 7.292, 19.644], [9.04, 5.273, 21.65], [6.317, 1.77, 21.452], [8.715, 0.02, 23.461], [1.549, 2.097, 14.814], [9.703, 9.971, 13.736], [2.322, 8.774, 23.043], [3.793, 3.541, 18.288], [3.466, 3.528, 23.462], [1.178, 9.525, 14.752], [0.098, -0.048, 19.835], [8.715, 3.519, 23.46], [4.905, 3.529, 21.936], [8.72, 7.022, 23.467], [7.568, 1.77, 23.037], [3.777, 6.98, 18.314], [9.392, 0.596, 15.33], [6.406, -0.163, 16.134], [2.32, 1.776, 23.038], [4.932, 5.477, 15.495], [1.024, 3.527, 23.412], [9.042, 8.77, 21.65], [6.324, 8.856, 19.394], [2.653, 5.283, 18.608], [10.159, 7.022, 21.942], [10.155, 3.522, 21.937], [1.071, 8.765, 21.459], [7.57, 5.271, 23.039], [0.509, 3.83, 17.042], [8.62, 0.029, 17.158], [3.472, 7.029, 23.469], [0.802, 1.758, 19.338], [5.257, 8.344, 17.72], [7.576, 7.213, 19.268], [5.218, 0.06, 19.812], [6.318, 8.768, 21.455], [6.278, 7.022, 23.412], [6.64, 5.378, 19.284], [8.354, 5.352, 17.815], [6.274, 3.525, 23.41], [2.32, 5.277, 23.042], [5.233, 5.376, 17.702], [1.067, 1.77, 21.454], [5.085, 3.538, 19.794], [8.998, 3.451, 17.992], [6.318, 5.272, 21.454], [7.75, 1.834, 17.677], [1.068, 5.27, 21.456], [5.046, 1.969, 17.632], [2.573, 2.139, 18.764], [3.466, 0.028, 23.461], [9.039, 1.769, 21.646], [0.477, 6.712, 16.791], [1.028, 7.021, 23.417], [1.024, 0.026, 23.412], [7.508, 3.557, 19.427], [9.235, 7.185, 17.906], [8.057, 8.47, 16.791], [10.156, 0.021, 21.937], [7.313, 1.69, 11.218], [4.005, 4.548, 13.995], [3.221, 4.076, 16.358], [2.434, 0.386, 14.771], [6.61, 4.458, 15.317], [8.904, 5.652, 14.62], [3.032, 6.839, 16.368], [7.656, -0.228, 18.998], [0.806, 8.784, 19.523], [4.188, 8.27, 12.107], [1.646, 5.257, 16.984], [6.282, 8.489, 16.145], [8.004, 10.144, 12.747], [0.044, 2.333, 15.862], [5.07, 6.965, 19.866], [4.772, 0.653, 16.342], [3.203, 3.123, 14.731], [10.239, 1.481, 17.572], [7.864, 6.467, 12.361], [8.404, 2.997, 11.672]]}, "run_times": ["melt and quench of 2 cells with the learned potential PET-MAD, 64 runs (164 atoms): 2,658 to 6,344 s each on 4 vCPUs (AMD EPYC, Intel Xeon).", "r²SCAN relaxation, 128 runs (164 atoms): 89 to 1,094 s each on 16 vCPUs (AMD EPYC, Intel Xeon).", "HSE06 single point, 4 runs (164 atoms): 358 to 728 s each on 16 vCPUs (AMD EPYC, Intel Xeon)."]}